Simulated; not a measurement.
{"formula": "C8H14O5", "space_group": "P2_1", "property": "refractive index and optical absorption", "method": {"name": "r²SCAN+rVV10 by independent particles, moved to HSE06's gap, without excitons, local fields, phonons or spin–orbit coupling", "program": "dft", "known_error": "In our tests on three crystals of molecules or rare-gas atoms the refractive index was 6 to 9% too high, partly because their relaxed cells are denser than the measured ones."}, "notes": ["The onsets rest on HSE06's gap, which is too narrow in such crystals, and leave out excitons, which lower a real edge and so take back much of that error, or reverse it. In our two tests, that gap lay 0.3 and 0.4 eV above the measured edge of absorption.", "The remaining notes are on the crystal's structure and ground state.", "In a crystal of molecules, the gap in r²SCAN+rVV10 was typically 35 to 45% narrower than by G₀W₀ in our tests."], "structure": {"cell": {"a": 6.166, "b": 6.216, "c": 10.764, "beta": 93.57}, "sites": [["C", "2a", 0.0086, 0, 0.0693], ["C", "2a", 0.0023, 0.5745, 0.6224], ["C", "2a", 0.2204, 0.3781, 0.7723], ["C", "2a", 0.2482, 0.1669, 0.6982], ["C", "2a", 0.4063, 0.0371, 0.7837], ["C", "2a", 0.4364, 0.3953, 0.8485], ["C", "2a", 0.4154, 0.4678, 0.3018], ["C", "2a", 0.4282, 0.6412, 0.4025], ["H", "2a", 0.0014, 0.7308, 0.5776], ["H", "2a", 0.0035, 0.4477, 0.5523], ["H", "2a", 0.0537, 0.1489, 0.1181], ["H", "2a", 0.1436, 0.062, 0.3258], ["H", "2a", 0.1279, 0.5287, 0.9982], ["H", "2a", 0.146, 0.9416, 0.0202], ["H", "2a", 0.0922, 0.0879, 0.6779], ["H", "2a", 0.1746, 0.5817, 0.1973], ["H", "2a", 0.3329, 0.9007, 0.829], ["H", "2a", 0.3265, 0.7791, 0.3725], ["H", "2a", 0.4305, 0.4874, 0.9343], ["H", "2a", 0.3795, 0.5839, 0.4924], ["H", "2a", 0.4583, 0.3112, 0.3424], ["H", "2a", 0.4449, 0.9709, 0.2098], ["O", "2a", 0.0416, 0.3337, 0.8448], ["O", "2a", 0.1937, 0.5666, 0.7032], ["O", "2a", 0.2094, 0.4465, 0.2394], ["O", "2a", 0.3479, 0.2006, 0.5834], ["O", "2a", 0.495, 0.1796, 0.8795]], "relaxed_in": "r²SCAN+rVV10", "starting_structure": "a measured one from the Crystallography Open Database"}, "values": {"refractive_index_at_long_wavelengths": 1.58, "electronic_permittivity": 2.5, "refractive_index_at_589_nm": 1.59, "refractive_index_at_589_nm_by_polarisation": {"along b": 1.59, "nearly perpendicular to the ab plane": 1.59, "at 8° from a": 1.6}, "birefringence_at_long_wavelengths": 0.01, "birefringence_at_589_nm": 0.011, "abbe_number": 78, "onset_of_direct_absorption_at_1_per_μm_eV": 7.16, "onset_above_band_gap_eV": 0.21, "onset_of_direct_absorption_at_10_per_μm_eV": 8.18, "direct_absorption_at_589_nm_per_μm": 0, "efficiency_of_an_ideal_solar_cell_0.5_μm_thick_by_direct_absorption_percent": 0.0}, "ground_state": {"method": "r²SCAN+rVV10", "program": "dft", "energy_above_hull_meV_per_atom": 249, "magnetic_order": "none"}, "notes_on_the_results": {"notes": ["Every transition is moved up by 1.25 eV, which makes the least direct gap 7.01 eV, as in HSE06. The band gap in HSE06 is 6.95 eV, and without phonons nothing is absorbed between the two.", "The transition across r²SCAN+rVV10's least direct gap, at Γ, is weak: its Kane energy 2|p|²/m is 0.27 eV, as a mean over polarisations. The first transition at that point whose mean Kane energy is 1 eV or more lies 1.95 eV higher.", "Some polarisation reaches 1 per μm at 7.01 eV, and at 7.26 eV all of them do, a spread of 0.25 eV. The first polarisation lies at 13° from a and the last nearly perpendicular to the ab plane, 86° apart.", "The remaining notes are on the crystal's structure and ground state.", "Its volume ends 9% smaller than in the measured structure from which it began. The calculation leaves out thermal and zero-point expansion."]}, "run_times": {"this_property": ["HSE06 single point with band energies (54 atoms, 18 k-points, bands at 7 k-points): 31 s on 16 vCPUs (AMD EPYC).", "r²SCAN+rVV10 single point with independent-particle optics (54 atoms, 48 k-points, 24-point k-mesh for the optics, 195 bands, k·p interpolation between the k-points): 32 s on 16 vCPUs (AMD EPYC).", "r²SCAN+rVV10 single point with independent-particle optics (54 atoms, 48 k-points, 1 k-point for the optics, 85 empty bands): 33 s on 16 vCPUs (AMD EPYC).", "Together these used 26 vCPU-minutes."]}}